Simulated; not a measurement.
{"formula": "CaYNi2As2", "space_group": "P-3m1", "property": "electric field gradients and quadrupole couplings", "method": {"name": "r²SCAN", "program": "our DFT code", "known_error": "In our tests on 74 crystals, 83 quadrupole couplings of various elements lay typically 10% from the measured ones, and within 25% four times in five, though small ones can be far off."}, "notes": ["The gradients are for atoms at rest. Vzz is the tensor's principal value of largest size. A coupling is the size of eQVzz/h, for the isotope's tabulated quadrupole moment Q (Stone, IAEA, INDC(NDS)-0833, 2021).", "The gradient at Ni is less sure than the known error says. In our repeats of gradients over 0.3 × 10²¹ V/m² that passed our other checks, our DFT code's and VASP's sizes differed by over a quarter at 17 of 48 sites of Ni and 12 of 44 of Ir, against 4% of all others."], "caution": "Some of these results are doubtful; see the notes after them.", "structure": {"cell": {"a": 4.009, "c": 8.059}, "sites": [["Ca", "1a", 0, 0, 0], ["Y", "1b", 0, 0, 0.5], ["Ni", "2d", "1/3", "2/3", 0.2641], ["As", "2d", "1/3", "2/3", 0.7451]], "relaxed_in": "r²SCAN", "starting_structure": "a calculated one from the Alexandria database"}, "values": {"sites": {"Ca": {"Vzz_1e21_V_per_m2": -0.83, "asymmetry": 0.0, "isotope": "43Ca", "quadrupole_coupling_size_MHz": 0.818, "highest_NQR_line_MHz": 0.175}, "Y": {"Vzz_1e21_V_per_m2": -1.29, "asymmetry": 0.0}, "Ni": {"Vzz_1e21_V_per_m2": 2.42, "asymmetry": 0.0, "isotope": "61Ni", "quadrupole_coupling_size_MHz": 9.49, "highest_NQR_line_MHz": 4.75}, "As": {"Vzz_1e21_V_per_m2": -1.26, "asymmetry": 0.0, "Vzz_axis": "along c", "isotope": "75As", "quadrupole_coupling_size_MHz": 9.47, "highest_NQR_line_MHz": 4.73}}}, "ground_state": {"method": "r²SCAN", "program": "our DFT code", "energy_above_hull_meV_per_atom": 5, "magnetic_order": "none"}, "notes_on_the_results": {"notes": ["By Löwdin's projections, As's p orbital along the axis of Vzz holds 1.44 electrons, and the two across it 1.33 each on average. These counts move charge from anions to cations, so they compare only between sites with like neighbours, and to about 0.03 electron. In our tests an imbalance of under 0.2 electron followed the gradient poorly.", "At Ca, Y and Ni, a coarser mesh of k-points may change the gradient by up to a quarter, or by 0.04 × 10²¹ V/m² where it is small."]}, "run_times": {"this_property": ["Our DFT code, r²SCAN single point with electric field gradients (6 atoms, 4,000 k-points): 15 s on 16 vCPUs (AMD EPYC).", "Our DFT code, r²SCAN single point with electric field gradients (6 atoms, 1,944 k-points): 25 s on 4 vCPUs (AMD EPYC).", "Our DFT code, r²SCAN single point (6 atoms, 882 k-points): 19 s on 4 vCPUs (AMD EPYC).", "Together these used 6.9 vCPU-minutes."]}}